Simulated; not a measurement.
{"material": "Fm-3m DyH₂(111) on P6/mmm ThIr₅(0001)", "family": "joints between two conductors", "design": {"substrate": "ThIr5", "film": "DyH2", "fit": 1}, "method": "One abrupt interface between two stoichiometric slabs in vacuum, at 0 K, with the film strained to the substrate. Indices are on the axes of each space group's standard setting. Each crystal was relaxed beforehand in r²SCAN+rVV10 in VASP. The learned potential PET-MAD ranked its faces and endings, and with D3 chose the arrangement, and but for magnetic metals and some other magnets set the film's thinning and inner displacements and each slab's far face, which DFT holds as they are. r²SCAN+rVV10 in our DFT code (PAW, 480 eV, dipole correction) relaxed up to 6 Å on each side of the interface, and the same atoms of each slab alone, for up to three pairs of endings. The values are those of the pair with the highest work of separation less the cost of its two cuts, which is the potential's less what the bare slabs gain in DFT.", "check_against_measurements": {"summary": "The works were compared with published values for 30 pairs. The 6 pairs of solid elements, whose values rest on estimated surface energies, were 0.27 J/m² off (root mean square), but the 24 of a metal on a carbide, nitride or boride, mostly measured as liquid drops and then raised by 28% (the median by which the solid metals' calculated surface energies exceed their liquids' measured surface tensions), were 1.3 J/m² too high on average, and their differences hardly beat predicting none (1.15 against 1.26 J/m²). The work functions of 41 faces, nearly all of elements, were 0.31 eV off, and 0.11 eV too low on average. Works between other compounds, and the distance, are unchecked. About a fifth of the library was added after this comparison: most of its magnets, ordered alloys and semimetals, every crystal of over 24 atoms, and those with Pr, Nd or a noble gas.", "properties": {"work of separation": {"bar": "missed, with an error in a change of 1.18 J/m², against a bar of 0.45 and 1.44 for predicting no change", "least_change_taken_as_resolved": "1.45 J/m²"}, "contact potential": {"bar": "missed, with an error in a change of 0.41 eV, against a bar of 0.30 and 0.82 for predicting no change", "least_change_taken_as_resolved": "0.45 eV"}}}, "known_limit": "Where our DFT code holds a lanthanide's 4f shell in the core, it uses pslibrary's PAW files with an added f projector. That projector was set by agreement with VASP, so a repeat in VASP isn't wholly independent.", "warnings": ["The 4f electrons of Dy are held in the core, as for a trivalent atom, by pslibrary's PAW files with an added f projector that was set by agreement with VASP.", "Nothing tests whether the two crystals would react, or whether this interface could be grown. Other faces, endings or oxygen contents can give very different values."], "caution": "Some of these results are doubtful; see the notes after them.", "substrate": {"formula": "ThIr5", "space_group": "P6/mmm", "lattice_lengths_A": [5.281, 5.281, 4.333], "face": "(0001)", "cells_in_the_ending": 1, "outer_planes_before_relaxing": "Ir₃, ThIr₂ at 2.2 Å", "bare_work_function_eV": 5.46}, "film": {"formula": "DyH2", "space_group": "Fm-3m", "lattice_lengths_A": [5.168, 5.168, 5.168], "face": "(111)", "cells_in_the_ending": 1, "outer_planes_before_relaxing": "H, Dy at 0.7 Å, H at 1.5 Å, H at 3.0 Å", "note": "The lattice lengths are the unstrained crystal's, and the bare levels the strained film's.", "bare_work_function_eV": 3.13}, "fit": "9 cells of DyH₂(111) on 4 of ThIr₅(0001), with [1-10] along [11-20], in 96.6 Å² and 180 atoms; the film is strained by −3.7% and −3.7% in the plane and +1.5% along its normal", "values": {"work_of_separation_J_per_m2": 3.73, "shortest_distance_across_A": 1.69, "contact_potential_eV": -2.33}, "standard_errors": {}, "definitions": {"work_of_separation_J_per_m2": "The energy to part the interface into two relaxed slabs, with the film still strained.", "shortest_distance_across_A": "The shortest distance between an atom of the substrate and one of the film.", "contact_potential_eV": "The film's work function less the substrate's, on the bare faces that join."}, "search": ["the learned potential PET-MAD, with D3's dispersion, relaxed 32 placings of 2 pairs of endings, and has a work of separation of 3.58 J/m² for this one", "ThIr₅ ends, before relaxing and in one cell of its face, in Ir₃, ThIr₂ at 2.2 Å", "DyH₂ ends, before relaxing and in one cell of its face, in H, Dy at 0.7 Å, H at 1.5 Å, H at 3.0 Å", "the potential has no spin, and was given Y in place of Dy"], "other_endings": ["in the same DFT with ThIr₅ ending in ThIr₂, Ir₃ at 2.2 Å, which ranks 0.79 J/m² behind: contact potential −1.57 eV and work of separation 2.98 J/m² (its joined cell's furthest atom, of H, moved 1.97 Å; less sure, for a rearranged joined cell and a slab that may have changed form)"], "bonding": "shortest distance across 1.69 Å (H–Ir, the film's atom first); contacts within 1.17 times their covalent radii and 0.7 Å of both atoms' shortest: H–Ir 6.2 per nm² at 1.69–1.70 Å, H–Th 1.0 per nm² at 2.52 Å, Dy–Ir 9.3 per nm² at 2.66–2.95 Å", "structure": {"cell_A": [[10.562, 0.0, 0.0], [-5.281, 9.147, 0.0], [0.0, 0.0, 38.4]], "symbols": "Th Ir Ir Ir Ir Ir Th Ir Ir Ir Ir Ir Th Ir Ir Ir Ir Ir Th Ir Ir Ir Ir Ir Th Ir Ir Ir Ir Ir Th Ir Ir Ir Ir Ir Th Ir Ir Ir Ir Ir Th Ir Ir Ir Ir Ir Th Ir Ir Ir Ir Ir Th Ir Ir Ir Ir Ir Th Ir Ir Ir Ir Ir Th Ir Ir Ir Ir Ir H Dy H H Dy H H Dy H H Dy H H Dy H H Dy H H Dy H H Dy H H Dy H H Dy H H Dy H H Dy H H Dy H H Dy H H Dy H H Dy H H Dy H H Dy H H Dy H H Dy H H Dy H H Dy H H Dy H H Dy H H Dy H H Dy H H Dy H H Dy H H Dy H H Dy H H Dy H H Dy H H Dy H H Dy H H Dy H H Dy H", "substrate_atoms": 72, "positions_from_the_learned_potential_A": [[-5.27, 9.14, 7.88], [0.06, 2.67, 7.5], [2.7, 1.91, 7.5], [4.1, 2.1, 9.77], [-2.8, 9.15, 9.61], [1.46, 2.47, 9.77], [-5.26, 9.14, 12.12], [0.02, 3.12, 11.84], [2.65, 1.45, 11.84], [4.07, 2.1, 13.94], [-2.82, 9.14, 14.12], [1.45, 2.45, 14.02], [0.09, 0.04, 16.51], [0.06, 2.9, 16.27], [2.71, 1.55, 16.29], [4.22, 2.12, 18.39], [-2.49, 9.1, 18.43], [1.56, 2.46, 18.45], [-2.63, 4.57, 7.88], [-2.58, 7.24, 7.5], [0.06, 6.48, 7.5], [1.46, 6.67, 9.77], [-0.16, 4.57, 9.61], [-1.18, 7.05, 9.77], [-2.62, 4.56, 12.12], [-2.63, 7.69, 11.84], [0.01, 6.02, 11.84], [1.44, 6.7, 14.04], [-0.18, 4.55, 14.1], [-1.22, 7.02, 14.0], [7.9, 4.57, 16.07], [-2.72, 7.6, 16.26], [-0.02, 6.11, 16.18], [1.3, 6.86, 18.23], [0.06, 4.57, 18.23], [-1.32, 6.77, 18.28], [0.01, 9.14, 7.88], [5.34, 2.67, 7.5], [7.99, 1.91, 7.5], [-1.18, 2.1, 9.77], [2.48, 9.15, 9.61], [6.74, 2.47, 9.77], [0.02, 9.14, 12.12], [5.3, 3.12, 11.84], [7.94, 1.45, 11.84], [-1.18, 2.11, 14.0], [7.74, 0.01, 14.08], [6.75, 2.46, 14.02], [0.04, 9.06, 16.14], [5.24, 2.84, 16.12], [8.07, 1.51, 16.25], [-1.29, 2.38, 18.45], [7.68, 0.07, 18.4], [6.75, 2.61, 18.19], [2.65, 4.57, 7.88], [2.7, 7.24, 7.5], [5.34, 6.48, 7.5], [-3.82, 6.67, 9.77], [5.12, 4.57, 9.61], [4.1, 7.05, 9.77], [2.66, 4.56, 12.12], [2.66, 7.69, 11.84], [5.3, 6.02, 11.84], [-3.85, 6.7, 13.98], [5.1, 4.58, 14.14], [4.06, 7.03, 13.96], [2.64, 4.6, 16.08], [2.79, 7.7, 16.25], [5.27, 6.34, 16.2], [6.67, 6.57, 18.4], [5.09, 4.53, 17.99], [3.87, 6.73, 18.43], [8.74, 0.86, 30.9], [6.98, 1.88, 29.91], [1.69, 8.99, 29.16], [6.98, 1.88, 27.72], [1.7, 8.99, 26.89], [8.74, 0.86, 26.08], [1.7, 8.98, 24.65], [8.74, 0.87, 23.88], [7.0, 1.88, 23.08], [8.72, 0.92, 21.69], [6.93, 1.89, 20.82], [1.78, 9.1, 20.01], [1.7, 0.86, 30.9], [-0.06, 1.88, 29.91], [5.22, 8.99, 29.16], [-0.06, 1.88, 27.72], [5.22, 8.99, 26.89], [1.7, 0.86, 26.08], [5.21, 8.98, 24.67], [1.7, 0.85, 23.9], [-0.05, 1.88, 23.09], [1.73, 0.83, 21.73], [0.0, 1.83, 20.85], [5.23, 9.0, 20.32], [5.22, 0.86, 30.9], [3.46, 1.88, 29.91], [-1.83, 8.99, 29.16], [3.46, 1.88, 27.72], [-1.82, 8.99, 26.89], [5.22, 0.86, 26.08], [-1.81, 8.97, 24.65], [5.23, 0.84, 23.85], [3.45, 1.87, 23.15], [5.22, 0.72, 21.61], [3.46, 1.88, 20.94], [-1.97, 9.06, 20.09], [5.22, 6.96, 30.9], [3.46, 7.97, 29.91], [3.45, 5.94, 29.16], [3.46, 7.98, 27.72], [3.46, 5.94, 26.89], [5.22, 6.96, 26.08], [3.45, 5.94, 24.64], [5.22, 6.95, 23.87], [3.47, 7.98, 23.09], [5.2, 6.88, 21.67], [3.49, 8.05, 20.85], [3.61, 6.09, 20.03], [-1.82, 6.96, 30.9], [-3.58, 7.97, 29.91], [6.98, 5.94, 29.16], [-3.58, 7.98, 27.72], [6.98, 5.94, 26.89], [-1.82, 6.96, 26.08], [7.0, 5.94, 24.63], [-1.81, 6.95, 23.81], [-3.59, 7.96, 23.09], [-1.87, 6.96, 21.58], [-3.64, 7.96, 20.83], [6.88, 5.97, 20.02], [1.7, 6.96, 30.9], [-0.06, 7.97, 29.91], [-0.07, 5.94, 29.16], [-0.06, 7.98, 27.72], [-0.06, 5.94, 26.89], [1.7, 6.96, 26.08], [-0.06, 5.94, 24.62], [1.69, 6.96, 23.82], [-0.06, 7.97, 22.99], [1.75, 7.01, 21.58], [-0.08, 7.94, 20.5], [-0.06, 5.94, 21.34], [6.98, 3.91, 30.9], [5.22, 4.92, 29.91], [5.22, 2.89, 29.16], [5.22, 4.93, 27.72], [5.22, 2.89, 26.89], [6.98, 3.91, 26.08], [5.22, 2.9, 24.63], [6.99, 3.92, 23.82], [5.22, 4.95, 23.04], [7.11, 3.98, 21.55], [5.23, 4.82, 20.71], [5.22, 2.9, 21.88], [-0.06, 3.91, 30.9], [-1.82, 4.92, 29.91], [8.74, 2.89, 29.16], [-1.82, 4.93, 27.72], [8.74, 2.89, 26.89], [-0.06, 3.91, 26.08], [8.75, 2.92, 24.63], [-0.05, 3.92, 23.8], [-1.82, 4.92, 22.98], [-0.04, 3.87, 21.56], [-1.77, 4.92, 20.38], [8.82, 2.75, 20.1], [3.46, 3.91, 30.9], [1.7, 4.92, 29.91], [1.69, 2.89, 29.16], [1.7, 4.93, 27.72], [1.7, 2.89, 26.89], [3.46, 3.91, 26.08], [1.7, 2.91, 24.64], [3.45, 3.92, 23.83], [1.71, 4.94, 22.98], [3.36, 4.0, 21.57], [1.69, 5.02, 20.44], [1.74, 2.85, 20.12]], "relaxed_positions_A": [[-5.27, 9.14, 7.88], [0.06, 2.67, 7.5], [2.7, 1.91, 7.5], [4.1, 2.1, 9.77], [-2.8, 9.15, 9.61], [1.46, 2.47, 9.77], [-5.26, 9.14, 12.12], [0.02, 3.12, 11.84], [2.65, 1.45, 11.84], [4.01, 2.21, 13.9], [-2.65, 9.15, 14.15], [1.37, 2.32, 14.04], [0.12, 0.02, 17.56], [0.05, 2.69, 16.28], [2.63, 1.62, 16.3], [4.12, 2.41, 18.46], [-2.31, 9.2, 18.51], [1.51, 2.51, 18.58], [-2.63, 4.57, 7.88], [-2.58, 7.24, 7.5], [0.06, 6.48, 7.5], [1.46, 6.67, 9.77], [-0.16, 4.57, 9.61], [-1.18, 7.05, 9.77], [-2.62, 4.56, 12.12], [-2.63, 7.69, 11.84], [0.01, 6.02, 11.84], [1.38, 6.82, 14.02], [-0.03, 4.54, 14.09], [-1.28, 6.91, 14.02], [7.97, 4.55, 16.09], [-2.84, 7.65, 16.26], [0.02, 6.12, 16.11], [1.36, 6.84, 18.15], [0.03, 4.57, 18.12], [-1.26, 6.84, 18.19], [0.01, 9.14, 7.88], [5.34, 2.67, 7.5], [7.99, 1.91, 7.5], [-1.18, 2.1, 9.77], [2.48, 9.15, 9.61], [6.74, 2.47, 9.77], [0.02, 9.14, 12.12], [5.3, 3.12, 11.84], [7.94, 1.45, 11.84], [-1.27, 2.26, 14.01], [7.85, -0.0, 14.07], [6.66, 2.33, 14.06], [0.05, 9.06, 16.15], [5.07, 2.85, 16.09], [8.31, 1.33, 16.25], [-1.4, 2.51, 18.56], [7.71, 0.01, 18.51], [6.68, 2.33, 17.97], [2.65, 4.57, 7.88], [2.7, 7.24, 7.5], [5.34, 6.48, 7.5], [-3.82, 6.67, 9.77], [5.12, 4.57, 9.61], [4.1, 7.05, 9.77], [2.66, 4.56, 12.12], [2.66, 7.69, 11.84], [5.3, 6.02, 11.84], [-3.89, 6.79, 13.99], [5.25, 4.59, 14.14], [4.0, 6.89, 13.99], [2.62, 4.65, 16.16], [2.96, 7.78, 16.26], [5.32, 6.52, 16.21], [6.77, 6.6, 18.52], [5.38, 4.58, 17.87], [3.91, 6.62, 18.51], [8.75, 0.92, 30.85], [6.99, 1.94, 29.86], [1.7, 9.05, 29.11], [6.99, 1.94, 27.68], [1.71, 9.05, 26.84], [8.75, 0.92, 26.04], [1.7, 9.03, 24.62], [8.74, 0.92, 23.87], [7.0, 1.92, 23.02], [8.64, 0.96, 21.67], [6.89, 1.96, 20.73], [1.81, 9.09, 20.09], [1.71, 0.92, 30.85], [-0.05, 1.94, 29.86], [5.22, 9.05, 29.11], [-0.06, 1.94, 27.68], [5.23, 9.05, 26.84], [1.7, 0.92, 26.04], [5.21, 9.04, 24.66], [1.68, 0.9, 23.89], [-0.07, 1.94, 23.12], [1.69, 0.91, 21.72], [-0.08, 1.87, 20.94], [5.27, 9.07, 20.08], [5.23, 0.92, 30.85], [3.47, 1.94, 29.86], [-1.82, 9.05, 29.11], [3.46, 1.94, 27.68], [-1.82, 9.05, 26.84], [5.23, 0.92, 26.04], [-1.8, 9.04, 24.63], [5.24, 0.88, 23.83], [3.44, 1.93, 23.16], [5.24, 0.76, 21.56], [3.45, 1.92, 20.99], [-1.87, 9.08, 20.14], [5.23, 7.02, 30.85], [3.47, 8.03, 29.86], [3.46, 6.0, 29.11], [3.46, 8.04, 27.68], [3.47, 6.0, 26.84], [5.23, 7.02, 26.04], [3.45, 6.01, 24.62], [5.23, 7.01, 23.86], [3.47, 8.03, 23.1], [5.24, 6.9, 21.65], [3.55, 8.07, 20.9], [3.55, 6.07, 20.08], [-1.81, 7.02, 30.85], [-3.57, 8.03, 29.86], [6.98, 6.0, 29.11], [-3.58, 8.04, 27.68], [6.99, 6.0, 26.84], [-1.82, 7.02, 26.04], [7.01, 5.99, 24.61], [-1.81, 7.02, 23.81], [-3.57, 8.02, 23.09], [-1.84, 7.03, 21.56], [-3.61, 8.05, 20.9], [6.93, 6.03, 20.12], [1.71, 7.02, 30.85], [-0.05, 8.03, 29.86], [-0.06, 6.0, 29.11], [-0.06, 8.04, 27.68], [-0.05, 6.0, 26.84], [1.7, 7.02, 26.04], [-0.06, 6.0, 24.6], [1.7, 7.02, 23.81], [-0.04, 8.01, 22.93], [1.77, 7.05, 21.56], [-0.02, 7.98, 20.49], [-0.03, 6.01, 21.3], [6.99, 3.97, 30.85], [5.23, 4.98, 29.86], [5.22, 2.95, 29.11], [5.23, 4.99, 27.68], [5.23, 2.95, 26.84], [6.99, 3.97, 26.04], [5.23, 2.95, 24.6], [7.01, 3.98, 23.77], [5.23, 5.0, 23.0], [7.1, 4.05, 21.45], [5.19, 4.83, 20.64], [5.23, 2.94, 21.88], [-0.05, 3.97, 30.85], [-1.81, 4.98, 29.86], [8.74, 2.95, 29.11], [-1.82, 4.99, 27.68], [8.75, 2.95, 26.84], [-0.06, 3.97, 26.04], [8.74, 2.98, 24.61], [-0.05, 3.97, 23.8], [-1.8, 5.0, 22.9], [-0.04, 3.93, 21.55], [-1.72, 5.04, 20.44], [8.76, 2.89, 20.16], [3.47, 3.97, 30.85], [1.71, 4.98, 29.86], [1.7, 2.95, 29.11], [1.7, 4.99, 27.68], [1.71, 2.95, 26.84], [3.46, 3.97, 26.04], [1.7, 2.97, 24.62], [3.44, 4.0, 23.82], [1.69, 5.01, 22.93], [3.33, 4.05, 21.55], [1.67, 5.02, 20.45], [1.67, 2.88, 20.23]], "largest_force_eV_per_A": 0.077}, "notes_on_the_results": {"warnings": ["The joined cell has rearranged, moving an atom of Th in ThIr₅ by 1.4 Å and an atom of H in DyH₂ by 1.9 Å, and another search could end elsewhere.", "In the joined cell, through much of the slab of ThIr₅, some distances between neighbours have changed by about 0.3 Å beyond any strain, so it may no longer have the structure that is named."]}, "run_times": ["structure search with the learned potential PET-MAD and D3 (180 atoms): 325 s on 16 vCPUs (AMD EPYC).", "r²SCAN+rVV10 relaxation of a slab in our DFT code, 5 runs (72 to 180 atoms): 160 to 1,090 s each on 16 vCPUs (Intel Xeon).", "r²SCAN+rVV10 single point of a slab in our DFT code, 2 runs (180 atoms): 281 to 328 s each on 60 vCPUs (AMD EPYC).", "r²SCAN+rVV10 single point of a slab in our DFT code, 3 runs (72 to 108 atoms): 81 to 144 s each on 16 vCPUs (AMD EPYC, Intel Xeon)."]}